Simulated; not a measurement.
{"formula": "Y6Ru2Al", "space_group": "Immm", "property": "Bader charges", "method": {"name": "r²SCAN, with Bader's analysis of the density", "program": "our DFT code", "known_error": "In our tests on over 100 crystals, our DFT code's and VASP's mean charges of an element differed by 0.01 e in the median, and by about 0.3 e at most, in perchlorates, where our DFT code's match a calculation with all the electrons."}, "notes": ["Sites are numbered by element in the order of the structure's list, and are given only where an element's atoms differ by 0.05 e or more.", "A Bader charge is not an oxidation state: in a salt it's usually smaller, and in an alloy it also counts how the atoms share the space.", "Our own script averages the atoms' charges, and gives any maximum of the density on a bond between two like atoms of a non-metal or metalloid to those atoms.", "Electrons between the atoms, as in an electride, count as an atom's unless the density has a maximum there."], "structure": {"cell": {"a": 9.359, "b": 9.495, "c": 10.36}, "sites": [["Y", "8l", 0, 0.3029, 0.2411], ["Y", "8m", 0.1857, 0, 0.1713], ["Y", "8n", 0.2823, 0.3191, 0], ["Ru", "4g", 0, 0.1836, 0], ["Ru", "4i", 0, 0, 0.3752], ["Al", "2b", 0, 0.5, 0.5], ["Al", "2d", 0.5, 0, 0.5]], "relaxed_in": "r²SCAN", "starting_structure": "a calculated one from the Alexandria database"}, "values": {"mean_charges_e": {"Y": 1.18, "Ru": -2.53, "Al": -2.06}, "charges_of_unlike_sites_e": {"Y1": 1.02, "Y2": 1.23, "Y3": 1.31, "Ru1": -2.61, "Ru2": -2.44, "Al1": -2.48, "Al2": -1.64}, "mean_basin_volumes_Å3": {"Y": 20.6, "Ru": 33.4, "Al": 39.7}}, "ground_state": {"method": "r²SCAN", "program": "our DFT code", "energy_above_hull_meV_per_atom": 22, "magnetic_order": "none"}, "run_times": {"this_property": ["Our DFT code, r²SCAN single point with Bader charges (18 atoms, 192 k-points): 36 s on 16 vCPUs (Intel Xeon)."]}}